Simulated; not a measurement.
{"formula": "AgGeF5", "space_group": "C2/c", "property": "Bader charges", "method": {"name": "r²SCAN, with Bader's analysis of the density", "program": "our DFT code", "known_error": "In our tests on over 100 crystals, our DFT code's and VASP's mean charges of an element differed by 0.01 e in the median, and by about 0.3 e at most, in perchlorates, where our DFT code's match a calculation with all the electrons."}, "notes": ["A Bader charge is not an oxidation state: in a salt it's usually smaller, and in an alloy it also counts how the atoms share the space.", "Our own script averages the atoms' charges, and gives any maximum of the density on a bond between two like atoms of a non-metal or metalloid to those atoms.", "The remaining notes are on the crystal's structure and ground state.", "r²SCAN puts Cu's and Ag's filled d levels too high, so such a compound's gap is typically 1 to 2 eV too narrow, and can close."], "caution": "The crystal's structure or ground state is in some doubt; see the notes after the results.", "structure": {"cell": {"a": 8.733, "b": 6.578, "c": 7.497, "beta": 112.84}, "sites": [["Ag", "4e", 0, 0.478, 0.25], ["Ge", "4a", 0, 0, 0], ["F", "4e", 0, 0.0503, 0.25], ["F", "8f", 0.0639, 0.2563, -0.0023], ["F", "8f", 0.2082, 0.079, 0.6064]], "relaxed_in": "r²SCAN", "starting_structure": "a calculated one from the Open Quantum Materials Database"}, "values": {"mean_charges_e": {"Ag": 0.86, "Ge": 2.8, "F": -0.73}, "mean_basin_volumes_Å3": {"Ag": 20.3, "Ge": 5.5, "F": 14.6}}, "ground_state": {"method": "r²SCAN", "program": "our DFT code", "energy_above_hull_meV_per_atom": 18, "magnetic_order": "none"}, "notes_on_the_results": {"notes": ["The remaining notes are on the crystal's structure and ground state.", "The crystal lies 18 meV per atom above another structure of this formula, one from Alexandria in space group C2/c too but with its atoms arranged differently."]}, "run_times": {"this_property": ["Our DFT code, r²SCAN single point with Bader charges (14 atoms, 196 k-points): 23 s on 4 vCPUs (AMD EPYC)."]}}